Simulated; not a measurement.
{"formula": "Ta6MnRu5", "space_group": "Immm", "property": "magnetic ground state among collinear orders", "method": {"name": "r²SCAN", "program": "dft", "known_error": "On metals of V to Ni other than oxides and halides in our tests, it told rightly whether a magnet has a net moment or is an antiferromagnet in 82 of 96, made strong magnets' net moments 14% too large on average, and gave moments to 13 of 22 that have no magnetic order. Its competing phases and elements may have used any of our builds. Put on one zero, their energies agreed within 0.13 meV per atom in nine of ten, but about one magnetic run in fifty ended in another state."}, "notes": ["The moments are spins alone, and a site's is that within a sphere whose radius is about 0.4 of its atom's shortest bond.", "A label such as Ta1 counts that element's sites, in the structure's order.", "The values with spin–orbit coupling rest on a further run, with no atom moved and the spins started along c. All the others leave it out.", "Plain r²SCAN's moments in the antiferromagnetic metals that we tested were about right where the measured ones are large, but 1 to 2 μB too high where those are about 2 μB or less. Plain r²SCAN also gives moments, small or large, to many metals that have no magnetic order."], "caution": "Some of these results are doubtful; see the notes after them.", "structure": {"cell": {"a": 4.44, "b": 6.252, "c": 13.436}, "sites": [["Ta", "4g", 0, 0.2385, 0], ["Ta", "8l", 0, 0.2564, 0.3383], ["Mn", "2b", 0, 0.5, 0.5], ["Ru", "2c", 0.5, 0.5, 0], ["Ru", "4i", 0, 0, 0.1763], ["Ru", "4j", 0.5, 0, 0.3348]], "relaxed_in": "r²SCAN", "starting_structure": "a calculated one from the Alexandria database"}, "values": {"magnetic_order": "antiferromagnetic", "kind_of_order_is_decided_in_this_method": true, "net_moment_μB_per_formula_unit": 0.0, "site_moments_μB": {"Ta1": [0.12, -0.12], "Ta2": [0.05, -0.05], "Mn": [1.95, -1.95], "Ru1": [0.06, -0.06], "Ru2": [0.33, -0.33], "Ru3": [0.11, -0.11]}, "with_spin_orbit": {"sizes_of_spin_moments_μB": {"Mn": 1.98, "Ru": {"from": 0.07, "to": 0.33}}}, "without_it_on_the_same_k_points": {"sizes_of_spin_moments_μB": {"Mn": 1.98, "Ru": {"from": 0.07, "to": 0.34}}}, "list_of_orders": [{"order": "the ground state's order (spins opposed in none of the Mn–Mn pairs at 4.44 Å, none at 6.25 Å and all at 7.74 Å)", "energy_meV_per_magnetic_atom": -13.4}, {"order": "parallel spins", "energy_meV_per_magnetic_atom": 0}, {"order": "spins opposed in all of the Mn–Mn pairs at 4.44 Å, none at 6.25 Å and half at 7.74 Å", "energy_meV_per_magnetic_atom": 23}, {"order": "spins opposed in none of the Mn–Mn pairs at 4.44 Å, all at 6.25 Å and half at 7.74 Å", "energy_meV_per_magnetic_atom": 27}]}, "ground_state": {"method": "r²SCAN", "program": "dft", "energy_above_hull_meV_per_atom": 74}, "notes_on_the_results": {"notes": ["By their coarse meshes of k-points, the list's energies can be several meV off.", "Spins are parallel out to 7.67 Å, and opposed in all of the Mn–Mn pairs at 7.74 Å and in none at 8.88 Å. The spins form alternating (001) layers, 6.7 Å apart.", "This is the lowest state found from ten collinear starts. The list's distances and energies, per Mn, are from rougher runs with fewer k-points, on the structure relaxed from parallel spins. With the full k-points, and relaxed only where that promised a gain, this state lies 11.5 meV per Mn below parallel spins. Relaxing this order promised next to no gain, so its structure is the one to which the parallel start relaxed. The list leaves out further states, from +47 up."]}}